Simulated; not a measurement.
{"formula": "MgZrN2", "space_group": "I4_1/amd", "property": "spin–orbit splittings at the band edges", "method": {"name": "r²SCAN with spin–orbit coupling", "program": "dft", "known_error": "In our tests on 11 semiconductors with no atom heavier than tellurium, r²SCAN's split-off energies were typically 5% under the measured ones (in Carrier and Wei, arXiv:cond-mat/0403409), while its gaps are usually too narrow, and its spin splittings have had only one test against measurement (Sakano et al., arXiv:1205.3005)."}, "notes": ["The bands, and so the gap, were made self-consistent with spin–orbit coupling, with no atom moved.", "The crystal has an inversion, which with time reversal keeps every level twofold, so no band's spins are split."], "structure": {"origin_choice": 2, "cell": {"a": 4.457, "c": 9.209}, "sites": [["Mg", "4a", 0, 0.75, 0.125], ["Zr", "4b", 0, 0.25, 0.375], ["N", "8e", 0, 0.25, 0.1347]], "relaxed_in": "r²SCAN", "starting_structure": "a calculated one from the Materials Project"}, "values": {"r²SCAN_gap_without_the_coupling_eV": 1.01, "r²SCAN_gap_with_the_coupling_eV": 0.98, "valence_top_at": "Γ", "conduction_bottom_at": "Γ", "valence_split_off_energy_eV": 0.063, "valence_spin_splitting_meV": 0, "valence_spin_splitting_coefficient_α_eV_Å": 0, "conduction_spin_splitting_meV": 0, "conduction_spin_splitting_coefficient_α_eV_Å": 0}, "ground_state": {"method": "r²SCAN", "program": "dft", "energy_above_hull_meV_per_atom": 0, "magnetic_order": "none"}, "notes_on_the_results": {"notes": ["Without the coupling, the valence edge at Γ has three levels within 25 meV. With it, the second pair of levels there lies 23 meV lower than the first, and the third 77 meV lower. That fits one threefold level which the crystal field has split, with a split-off energy of 63 meV, though the levels' orbitals weren't examined.", "Without the coupling, the conduction edge isn't a threefold level that lies clear of the other bands, so it gets no split-off energy.", "The remaining notes are on the crystal's structure and ground state.", "At its size, the gap in r²SCAN is typically 20 to 40% too narrow, by our tests, and can be under half the real one."]}, "run_times": {"this_property": ["r²SCAN+SOC single point with band energies (8 atoms, 5×5×5 k-mesh, with a search for the band edges): 24 s on 16 vCPUs (AMD EPYC)."]}}